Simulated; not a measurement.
{"formula": "AlAs", "space_group": "F-43m", "property": "a dopant's or impurity's charge states, levels and formation energy", "of": {"defect": "Bi on As's site"}, "series": ["Guests on As's site in AlAs (F-43m)", "Bi on As's site in different crystals"], "results": {"r²SCAN": {"method": {"name": "r²SCAN supercell at one k-point, searched from several starting structures in PBEsol, corrected for its size, and set against HSE06's band edges", "program": "VASP 6.6.1 for the supercells and the alignment of the band edges, and our DFT code for the host's permittivities, gap in HSE06 and competing phases, with our own scripts for the search, the relaxations and the size correction", "known_error": "As it's run here, against 16 measured levels of s and p elements on a site (12 in Si or Ge), this method was 0.09 eV off on average, or 7% of the gap (34% at worst), where guessing mid-gap is 31% off. That passed our mark. It gave no value for 2 more. The tests of the method as it's run here weren't blind: the calculation, and our rules for which values count, were refined after results on those cases had been seen, though nothing was fitted to them. Formation energies were checked only for 8 interstitial 3d metals in Si, and were 0.43 eV (16%) from measured ones on average, and mostly too low.", "formation_energies": "They are VASP's, all lowered by 0.09 eV, which is our DFT code's difference from it on single points at a charge of 0, each with its own elements. That is because VASP's PAW files here are lighter."}, "values": {"host_band_gap_in_HSE06_eV": 2.09, "stable_charges": [0], "further_charges_may_be_stable": true, "transition_levels": [], "formation_energy_with_fermi_level_at_valence_band_top_eV": {"0": 1.79}, "formation_energy_with_fermi_level_in_mid_gap_eV": 1.79, "growth_for_these_energies": {"chemical_potentials_from_elements_at_0_K_eV": {"Bi": 0.0, "As": 0.0}}}, "bader_charges": {"method": "Bader's partition of r²SCAN's density in our DFT code, on VASP's structures and spins, in units of e. They are usually much smaller than formal charges.", "by_the_cell's_charge": {"0": {"guest": -1.83, "atom_that_it_replaces": -2.11, "nearest_neighbours": [{"element": "Al", "count": 4, "mean_charge": 2.05, "in_the_perfect_crystal": 2.11}]}}}, "second_code": {"method": "Our DFT code repeated the stable states in r²SCAN as single points on VASP's structures and spins, with its own PAW files and its own energies of the elements. It then searched each for a lower electronic state, with the spin free and the atoms held. The structures, the band edges, any change in a larger supercell and any hydrogen-like estimate are taken from the first calculation, so those aren't checked. For a localised carrier only the closed shell at its structure was repeated, since its energy is taken from that.", "formation_energy_from_the_elements_in_mid_gap": {"VASP_eV": 1.88, "dft_eV": 1.79, "difference_as_percent": -4.8}, "search_by_charge": {"0": "It found no state more than 0.05 eV lower."}}}, "HSE06": {"method": {"name": "HSE06 supercell at one k-point, with the atoms relaxed from where r²SCAN left them after a search in PBEsol, and corrected for its size", "program": "Our DFT code, after the semilocal runs in VASP 6.6.1, with our own scripts for the search, the relaxations and the size correction", "known_error": "As it's run here, against 18 measured levels of s and p elements on a site (13 in Si or Ge), this method was 0.08 eV off on average, or 9% of the gap (36% at worst), and mostly too high, where guessing mid-gap is 32% off. That passed our mark. The tests of the method as it's run here weren't blind: the calculation, and our rules for which values count, were refined after results on those cases had been seen, though nothing was fitted to them."}, "values": {"host_band_gap_eV": 2.09, "stable_charges": [1, 0], "transition_levels": [{"charges": "+1/0", "above_valence_band_eV": 0.09, "below_conduction_band_eV": 2.0}]}}, "DD-RSH-CAM": {"method": {"name": "DD-RSH-CAM supercell at one k-point, with the atoms relaxed from where r²SCAN left them after a search in PBEsol, and corrected for its size", "program": "Our DFT code, after the semilocal runs in VASP 6.6.1, with our own scripts for the search, the relaxations and the size correction", "known_error": "As it's run here, against 16 measured levels of s and p elements on a site (13 in Si or Ge), this method was 0.10 eV off on average, or 10% of the gap (42% at worst), and mostly too high, where guessing mid-gap is 31% off. That passed our mark. It gave no value for 2 more. The tests of the method as it's run here weren't blind: the calculation, and our rules for which values count, were refined after results on those cases had been seen, though nothing was fitted to them."}, "values": {"host_band_gap_eV": 2.23, "stable_charges": [1, 0], "transition_levels": [{"charges": "+1/0", "above_valence_band_eV": 0.19, "below_conduction_band_eV": 2.04}], "capture_of_a_carrier": {"charge_before": 1, "captures": "electron", "zero_phonon_line_eV": 2.04, "relaxation_energy_eV": 0.22, "mean_phonon_energy_meV": 40, "huang_rhys_factor": 5.5, "classical_barrier_to_nonradiative_capture_eV": 3.83, "emission_peak_if_radiative_eV": 1.82, "emission_width_at_300_K_eV": 0.27}}}}, "agreement": "The functionals r²SCAN, HSE06 and DD-RSH-CAM disagree on whether this defect can turn positive (a donor level): in r²SCAN it is stable at a charge of 0; in HSE06 and DD-RSH-CAM at +1 and 0. A level counts here however deep it is, and needn't dope the crystal. In r²SCAN a state at a disputed charge isn't counted, so that difference may not be real. Further charges may be stable in r²SCAN. The one level that can be compared is (+1/0): HSE06 and DD-RSH-CAM put it 4% and 9% of the way up their gaps, and differ by 5% of the gap. These results aren't independent: the hybrids start from r²SCAN's structures and spins, or from each other's, and try no other charge, and r²SCAN takes HSE06's band edges.", "formation_energy_from_the_elements_in_mid_gap": {"about": "The guest comes from its element at 0 K, and any atom that it replaces returns to its own, so no compound limits their chemical potentials. The Fermi level is in the middle of HSE06's gap, and each method has its own lowest charge there. The elements have r²SCAN's structures and magnetic orders in each method, but for weak moments and moves worth under 0.05 eV, and any change that r²SCAN found in a larger supercell is added in each. Unless it's noted otherwise, the r²SCAN and rev-vdW-DF2 values are VASP's, shifted by our DFT code's difference from it on single points in r²SCAN. The HSE06 value comes from the same code and supercells as its levels, with no dispersion forces. The rev-vdW-DF2 value comes from single points in VASP on r²SCAN's structures and spins, at each charge within 0.5 eV of the lowest in r²SCAN. HSE06's and rev-vdW-DF2's formation energies haven't been checked against measurements.", "r²SCAN": {"program": "VASP, shifted towards our DFT code", "charge": 0, "energy_eV": 1.79}, "HSE06": {"program": "our DFT code", "charge": 0, "energy_eV": 1.7, "by_charge_with_fermi_level_at_valence_band_top_eV": {"+1": 1.61, "0": 1.7}}, "rev-vdW-DF2": {"program": "VASP, shifted towards our DFT code", "charge": 0, "energy_eV": 1.77}, "agreement": {"on_the_sign": "they agree", "spread_eV": 0.09, "spread_as_percent_of_the_mean_size": 5}}, "explaining_quantities": {"about": "These are for the first supercell, and the charges that came out stable, except those whose energy is only an estimate. Each functional relaxes from the last one's structure, and stops once it's predicted to gain under 8 meV more (16 in r²SCAN, after its first step), so distances may be a few hundredths of an Å off its own minimum, or still the last one's. One k-point can split bonds that should be equal, by as much as 6% for a soft centre in a narrow gap, and so a splitting of that size doesn't show a real distortion. A guest's move off its site may be false too. Orbitals are Kohn–Sham ones at the supercell's one k-point, which misses the band edges, and count from that functional's own valence-band top with no correction for the cell's charge, so they aren't transition levels. The nearest atoms needn't all be bonded.", "host_band_edges_on_r²SCAN's_structure_with_the_mean_potentials_aligned": {"r²SCAN": {"valence_band_top_eV": 0.0, "conduction_band_bottom_eV": 1.81}, "HSE06": {"valence_band_top_eV": -0.24, "conduction_band_bottom_eV": 1.85}}, "host_static_permittivity_in_r²SCAN_principal_values": [10.2, 10.2, 10.2], "r²SCAN": {"moments_and_shares": "within VASP's atomic spheres", "nearest_atoms_of_the_replaced_atom_Å": {"Al": [2.46, 2.46, 2.46, 2.46]}, "by_charge": {"+1": {"is_settled": false, "nearest_atoms_Å": {"Al": [2.66, 2.66, 2.73, 2.74]}, "guest_off_its_site_Å": 0.07, "largest_move_of_a_host_atom_Å": 0.24, "percent_of_the_trapped_carrier_on_the_guest": 41}, "0": {"no_atom_moved_in_this_functional": true, "nearest_atoms_Å": {"Al": [2.64, 2.64, 2.64, 2.64]}, "guest_off_its_site_Å": 0.0, "largest_move_of_a_host_atom_Å": 0.18, "the_cell's_moment_μB": 0, "highest_filled_orbital": {"eV": 0.1, "percent_on_the_guest": 27}, "lowest_empty_orbital": {"eV": 2.31, "percent_on_the_guest": 2}}}}, "HSE06": {"moments_and_shares": "Hirshfeld's and Voronoi's, in our DFT code", "nearest_atoms_of_the_replaced_atom_Å": {"Al": [2.46, 2.46, 2.46, 2.46]}, "by_charge": {"+1": {"nearest_atoms_Å": {"Al": [2.64, 2.64, 2.73, 2.73]}, "guest_off_its_site_Å": 0.07, "largest_move_of_a_host_atom_Å": 0.24, "the_cell's_moment_μB": 1, "moment_on_the_guest_μB": 0.28, "highest_filled_orbital": {"eV": -0.08, "percent_on_the_guest": 10}, "lowest_empty_orbital": {"eV": 0.49, "percent_on_the_guest": 24}}, "0": {"nearest_atoms_Å": {"Al": [2.62, 2.62, 2.62, 2.62]}, "guest_off_its_site_Å": 0.0, "largest_move_of_a_host_atom_Å": 0.16, "the_cell's_moment_μB": 0, "highest_filled_orbital": {"eV": 0.0, "percent_on_the_guest": 13}, "lowest_empty_orbital": {"eV": 2.62, "percent_on_the_guest": 1}}}}, "DD-RSH-CAM": {"moments_and_shares": "Hirshfeld's and Voronoi's, in our DFT code", "nearest_atoms_of_the_replaced_atom_Å": {"Al": [2.46, 2.46, 2.46, 2.46]}, "by_charge": {"+1": {"nearest_atoms_Å": {"Al": [2.64, 2.65, 2.73, 2.73]}, "guest_off_its_site_Å": 0.06, "largest_move_of_a_host_atom_Å": 0.24, "the_cell's_moment_μB": 1, "moment_on_the_guest_μB": 0.27, "highest_filled_orbital": {"eV": -0.08, "percent_on_the_guest": 10}, "lowest_empty_orbital": {"eV": 0.68, "percent_on_the_guest": 23}}, "0": {"nearest_atoms_Å": {"Al": [2.62, 2.62, 2.63, 2.63]}, "guest_off_its_site_Å": 0.0, "largest_move_of_a_host_atom_Å": 0.17, "the_cell's_moment_μB": 0, "highest_filled_orbital": {"eV": 0.01, "percent_on_the_guest": 13}, "lowest_empty_orbital": {"eV": 2.75, "percent_on_the_guest": 1}}}}}, "structure": {"host": {"relaxed_in": "r²SCAN", "relaxed_by": "our DFT code", "cell": {"a": 5.679}, "sites": [["Al", "4a", 0, 0, 0], ["As", "4c", 0.25, 0.25, 0.25]], "starting_structure": "a measured one from the Crystallography Open Database"}, "defect_in_r²SCAN": {"supercell_vectors_Å": [[-8.518, 0.0, 8.518], [0.0, 8.518, 8.518], [-8.518, 8.518, 0.0]], "the_16_nearest_atoms_from_the_guest_by_charge_Å": {"+1, not settled": [["Al", 1.55, -1.48, 1.57], ["Al", -1.57, -1.48, -1.56], ["Al", 1.51, 1.69, -1.52], ["Al", -1.53, 1.68, 1.53], ["As", 2.86, -2.8, -0.01], ["As", 2.83, 0.05, -2.84], ["As", 0.0, -2.8, -2.87], ["As", -0.02, -2.81, 2.87], ["As", -2.87, -2.8, 0.01], ["As", -2.84, 0.05, 2.84], ["As", 2.87, 0.08, 2.87], ["As", -2.88, 0.08, -2.88], ["As", 0.03, 2.94, 2.87], ["As", 2.86, 2.95, 0.03], ["As", -2.87, 2.94, -0.03], ["As", -0.04, 2.95, -2.88]], "0": [["Al", 1.52, -1.52, 1.53], ["Al", -1.53, -1.52, -1.53], ["Al", -1.52, 1.53, 1.52], ["Al", 1.52, 1.53, -1.52], ["As", 2.86, -2.86, -0.01], ["As", 0.01, -2.86, -2.87], ["As", -0.01, -2.86, 2.86], ["As", -2.87, -2.86, 0.01], ["As", 2.86, 0.01, 2.87], ["As", -2.87, 0.0, 2.86], ["As", -2.86, 0.01, -2.87], ["As", 0.01, 2.87, 2.86], ["As", 2.86, 0.0, -2.87], ["As", 2.86, 2.87, 0.01], ["As", -2.86, 2.87, -0.01], ["As", -0.02, 2.87, -2.87]]}}}, "notes": {"on all the methods": ["Charges from +4 to −2 were calculated, in a supercell of 54 atoms whose images lie 12.0 Å apart. There, at one mean-value k-point, away from Γ, VASP relaxed 48 defect structures with PBEsol, and then, with r²SCAN, the best at each charge that the defect held. A relaxation stops, often at its first step in the second functional, once it is predicted to gain under 4 meV more in the first or 8 meV in the second (16 after its first step), and that gain is counted. One that runs out of steps may have up to 50 meV left. The size correction (after Kumagai and Oba) uses a static permittivity of 10.3. Of the structures in PBEsol, 28 began from random distortions, at charges of +2, +1 and 0. Where PBEsol left other forms near the best there, the lowest few were relaxed in r²SCAN too. That stage found no clearly lower state that is counted.", "With r²SCAN, VASP also ran the states that are stable or nearly so in a larger supercell, of 128 atoms whose images lie 16.1 Å apart, but at a charge of +1, a carrier that was held in the first cell didn't stay localised there by our test, which can be too strict. So they all keep the first cell's energies, of which that state's is less sure than usual.", "Spin–orbit coupling is left out, and could move a level in the 6p shell of Bi by half an eV or more, though hardly one in its 6s shell.", "An electron that might trap itself beside it wasn't sought.", "Only the nearest neighbours are listed, so longer bonds may be left out.", "Every value leaves out spin–orbit coupling, which in r²SCAN narrows the host's gap by 0.09 eV (5%).", "The host was relaxed with its symmetry kept. On a coarser k-mesh that both codes took, VASP's gap with the supercell's PAW files differs from our DFT code's in HSE06 by +0.011 eV (+0.5%), and in DD-RSH-CAM by +0.055 eV (+2.5%). The conduction-band bottom is set by our DFT code's gap, so depths below it from VASP's cells would change by as much against VASP's own.", "DD-RSH-CAM's share of exact exchange comes from the electronic permittivity in r²SCAN, and wasn't made self-consistent. Fitted to the screening in the random-phase approximation on r²SCAN's bands, its inverse range is 1.19 Å⁻¹.", "The search can still miss a lower structure. In 91 settled defects of a random sample, twelve further random starting structures at each charge that they held lowered the least energy at some Fermi level by over 0.1 eV in 11, in r²SCAN's first supercell. The median of those falls was 0.4 eV (17% of the gap), and the largest 1.9 eV. Counting unstable charges too, 27 of 424 states fell by over 0.1 eV. This record's values include no such further random structures.", "To scale any error here, 0.1 eV is 4.8% of this crystal's gap in HSE06. The tests and other runs of ours that the methods' notes cite mostly used earlier builds of the programs."], "on r²SCAN": ["Aligned by the mean electrostatic potential, HSE06's valence-band top lies 0.24 eV below r²SCAN's, and its conduction-band bottom 0.05 eV above r²SCAN's, whose gap is 1.81 eV with the supercell's settings. Unless it is said below, a deep level stays put while those edges move, so its depth changes by that edge's shift.", "At a charge of 0, it has 4 Al at 2.64 Å, where As had 4 Al at 2.46 Å. At a charge of +1 the defect has the localised hole. 41% of its orbital is on one Bi, with 23% in all on two As nearby. The Bi's 4 bonds to Al, of 2.64 Å, lengthen by between 0.02 and 0.10 Å.", "The following capture's numbers are only for information, and aren't settled, since the energy of one of its two charges isn't. At a charge of +1 the defect can capture an electron from the conduction-band bottom, which frees 1.81 eV. The atoms then move, by 1.5 amu^½ Å in mass-weighted distance, and give 0.23 eV to phonons, so the emission peaks at 1.58 eV. Of that relaxation, 0.04 eV is the correction for the cell's size, mostly for the ions' polarisation beyond it. The motion and its forces are only those within the cell. By the forces that set off that motion, the phonons' mean energy is 39 meV, and so the Huang–Rhys factor is 5.7. That makes the band 0.22 eV wide at half its height in the cold, and 0.28 eV at 300 K. The two states' parabolas cross 2.8 eV up, which is the classical barrier to capture without light. Any error in HSE06's gap passes into these energies.", "At a charge of +1 the hole was trapped only in the first supercell, so it may be shallow, and that charge's energy and levels aren't settled. Whether a charge more positive than 0 is stable isn't known, since that turns on an energy that this method can't give.", "These numbers aren't settled, and are only for information. With the Fermi level at the valence-band top, the formation energy came out at 3.71 eV at a charge of +4, 2.49 eV at +3, 1.87 eV at +2 and 1.51 eV at +1. A localised carrier's energy is from an orbital of the distorted cell without it, and moves with its band edge from r²SCAN to HSE06. Counted from the valence-band top, the runs put the level (+1/0) at 0.28 eV.", "The formation energies count from the elements at 0 K, and not from a real growth, since a compound that limits that is held out so that predictions can be checked on it. So they don't tell how readily the defect forms, and may be below zero."], "on HSE06": ["Our DFT code then relaxed the perfect cell and six of the defect's structures in HSE06, on the same lattice. The perfect cell's atoms hardly moved. The valence-band top is the perfect cell's highest level, moved by HSE06's step from its k-point to the true top, and the gap of 2.1 eV is HSE06's by our DFT code.", "At each structure's end our DFT code searched for a lower electronic state, with the net spin free. The atoms were held in that search, so it can miss a state that is lower only once they have moved. At a charge of +2 the state that counts is that search's, with no net spin, and lies 0.14 eV below the state with two unpaired electrons from which the search began, which is part of its gain on relaxing.", "As the Fermi level rises through the gap, the defect's charge goes from +1 to 0. (+1/0) lies 0.09 eV above the valence-band top and 2.00 eV below the conduction-band bottom. No negative state was found to be stable in the gap.", "Counting from the valence-band top, the study from r²SCAN's energies, in the same gap, has (+1/0) at 0.28 eV. That study's energy at a charge of +1 isn't plain r²SCAN's, whose self-interaction tends to spread a carrier. The trapped hole's energy is taken from its orbital, as calculated in the same structure without that carrier. Not all of that study's levels are settled.", "At a charge of 0, it has 4 Al at 2.62 Å, where As had 4 Al at 2.46 Å. At a charge of +1, with one unpaired electron and 51% of the atoms' spin on one Bi and two As, it has 4 Al at 2.64 to 2.73 Å, where As had 4 Al at 2.46 Å.", "The defect's own relaxation in HSE06 gained 0.05 eV at +4, 0.03 eV at +3, 0.17 eV at +2, 0.01 eV at +1 and 0.00 eV at 0.", "The level (+1/0) lies so near the valence-band top that the charge +1 may not be stable."], "on DD-RSH-CAM": ["Our DFT code then relaxed the perfect cell and six of the defect's structures in DD-RSH-CAM, on the same lattice. The perfect cell's atoms hardly moved. The valence-band top is the perfect cell's highest level, moved by DD-RSH-CAM's step from its k-point to the true top, and the gap of 2.2 eV is DD-RSH-CAM's by our DFT code. DD-RSH-CAM's share of exact exchange falls from 100% at short range to 12% at long range, which is the inverse of the crystal's electronic permittivity, and is half way between at 0.4 Å.", "At each structure's end our DFT code searched for a lower electronic state, with the net spin free. The atoms were held in that search, so it can miss a state that is lower only once they have moved. At a charge of +2 the state that counts is that search's, with no net spin, and lies 0.15 eV below the state with two unpaired electrons from which the search began, which is part of its gain on relaxing.", "As the Fermi level rises through the gap, the defect's charge goes from +1 to 0. (+1/0) lies 0.19 eV above the valence-band top and 2.04 eV below the conduction-band bottom. No negative state was found to be stable in the gap.", "Counting from the valence-band top, the study from r²SCAN's energies, in HSE06's gap of 2.1 eV, has (+1/0) at 0.28 eV. That puts (+1/0) 1.81 eV below HSE06's conduction-band bottom. That study's energy at a charge of +1 isn't plain r²SCAN's, whose self-interaction tends to spread a carrier. The trapped hole's energy is taken from its orbital, as calculated in the same structure without that carrier. Not all of that study's levels are settled.", "At a charge of 0, it has 4 Al at 2.62 Å, where As had 4 Al at 2.46 Å. At a charge of +1, with one unpaired electron and 51% of the atoms' spin on one Bi and two As, it has 4 Al at 2.64 to 2.73 Å, where As had 4 Al at 2.46 Å.", "The defect's own relaxation in DD-RSH-CAM gained 0.04 eV at +4, 0.03 eV at +3, 0.17 eV at +2, 0.01 eV at +1 and 0.00 eV at 0.", "At a charge of +1 the defect can capture an electron from the conduction-band bottom, which frees 2.04 eV. The atoms then move, by 1.5 amu^½ Å in mass-weighted distance, and give 0.22 eV to phonons, so the emission peaks at 1.82 eV. Of that relaxation, 0.04 eV is the correction for the cell's size, mostly for the ions' polarisation beyond it. The motion and its forces are only those within the cell. By the forces that set off that motion, the phonons' mean energy is 40 meV, and so the Huang–Rhys factor is 5.5. That makes the band 0.22 eV wide at half its height in the cold, and 0.27 eV at 300 K. The two states' parabolas cross 3.8 eV up, which is the classical barrier to capture without light. Any error in DD-RSH-CAM's gap passes into these energies. Stiff modes rule the phonons' mean energy, so the Huang–Rhys factor is a lower bound. This hybrid's light, as it's calculated here, wasn't checked against measurement. In r²SCAN a carrier at a charge of +1 didn't stay localised in the larger supercell. The hybrid wasn't run there, so the first cell's small size may be what holds its own, and this capture's numbers are less sure."]}, "run_times": ["HSE06 single point, with a search for lower states, in our DFT code (54 atoms): 133 s on 8 vCPUs (AMD EPYC).", "HSE06 relaxation, with a search for lower states, in our DFT code, 7 runs (54 atoms): 56 to 1,447 s each on 8 vCPUs (AMD EPYC, Intel Xeon).", "HSE06 band edges of the host in our DFT code (2 atoms): 4 s on 16 vCPUs (AMD EPYC).", "DD-RSH-CAM single point, with a search for lower states, in our DFT code, 2 runs (54 atoms): 91 to 137 s each on 8 vCPUs (AMD EPYC).", "DD-RSH-CAM relaxation, with a search for lower states, in our DFT code, 7 runs (54 atoms): 70 to 1,285 s each on 8 vCPUs (AMD EPYC, Intel Xeon).", "DD-RSH-CAM band edges of the host in our DFT code (2 atoms): 8 s on 16 vCPUs (AMD EPYC).", "HSE06 single point of a reference in our DFT code, 2 runs (2 atoms): 16 to 28 s each on 8 vCPUs (AMD EPYC).", "r²SCAN single point, with a search for lower states, in our DFT code, 3 runs (54 atoms): 31 to 104 s each on 8 vCPUs (AMD EPYC, Intel Xeon).", "r²SCAN single point of a reference in our DFT code, 2 runs (2 atoms): 3 to 5 s each on 8 vCPUs (AMD EPYC)."]}